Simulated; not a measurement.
{"formula": "Cu2CdSnTe2Se2", "space_group": "Fmm2", "property": "dielectric response", "method": {"name": "r²SCAN perturbation theory for the field, and r²SCAN+rVV10 finite displacements for the vibrations, at 0 K", "program": "dft", "known_error": "In our tests against measurements, in r²SCAN, electronic permittivities were typically 5% off (81 crystals)."}, "notes": ["HSE06, or a U, can also open a gap in a crystal that is really a metal, and an insulator's response then doesn't apply to it.", "The remaining notes are on the crystal's structure and ground state.", "The ground state's two gaps alone don't show whether spin–orbit coupling has inverted the bands.", "r²SCAN+rVV10 puts Cu's and Ag's filled d levels too high, so such a compound's gap is typically 0.6 to 1.1 eV too narrow, and can close."], "values": {"static_permittivity": null, "electronic_permittivity": null, "ionic_permittivity": null, "refractive_index": null, "principal_refractive_indices": null, "birefringence": null, "reflectance_below_the_gap": null, "electronic_polarisability_Å3_per_formula_unit": null, "static_permittivity_tensor": null, "electronic_permittivity_tensor": null, "born_charges_e": null, "infrared_active_frequencies_cm-1": null, "permittivity_that_each_adds": null, "other_optical_frequencies_cm-1": null, "highest_polar_longitudinal_frequency_cm-1": null}, "structure": {"cell": {"a": 8.509, "b": 8.541, "c": 11.839}, "sites": [["Cu", "8b", 0.25, 0.25, 0], ["Cd", "4a", 0, 0, 0.2267], ["Sn", "4a", 0, 0, 0.7333], ["Te", "8c", 0, 0.2505, 0.881], ["Se", "8d", 0.242, 0, 0.5982]], "relaxed_in": "r²SCAN+rVV10", "starting_structure": "a calculated one from the Open Quantum Materials Database"}, "ground_state": {"method": "r²SCAN+rVV10", "program": "dft", "energy_above_hull_meV_per_atom": 32, "magnetic_order": "none"}, "notes_on_the_results": {"notes": ["No permittivity is given. In r²SCAN+rVV10 the crystal has no gap, so it screens a steady field completely.", "The crystal has no gap in r²SCAN+rVV10, and a separate run found one of 0.49 eV in HSE06. Band gap in HSE06, with spin–orbit coupling: 0.37 eV, against 0.49 eV without it."]}}